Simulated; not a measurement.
{"series": "H in the O vacancy → the vacancy + H on a nearby anion, in a cell of charge +1, at the vacancy that O222 leaves in a stack of amorphous HfO₂ on amorphous SiO₂, and in stacks of the same bonding, by the share of Zr among Hf and Zr", "what_changes": "the share of Zr among Hf and Zr", "about": "These values are gathered from the members' own records, and the series may have further members that aren't given here. A pair of members is compared in the methods that have both. The methods disagree on it if two put it in opposite orders, each by more than any stated margin, and it's otherwise too close to tell if one is within that margin. Signs are counted likewise. A percentage is null where the mean size is within the margin. Agreement between methods doesn't show that they're right.", "quantities": [{"quantity": "the barrier from the start, in eV", "methods_and_checks": ["Plane-wave PAW DFT, with waves that fade out about a cutoff of 510 eV and end at 561, the one k-point (¼, ¼, ¼) and 0.01 eV of Gaussian smearing. A learned potential proposed each route, and r²SCAN and HSE06 each relaxed its ends and its elastic band, unless a member's note says otherwise. The other hybrids are single points on HSE06's path, and the other functionals on r²SCAN's. Each member has its own lowest route, so the partner atoms can differ, as well as what the series changes. A route has a start and an end. Each is this route's own local minimum, with the reactants or the products side by side, and their lowest form can lie well under it. Against 10 measured activation energies of H₂'s reaction with dangling bonds and of the H's loss, with zero-point terms, HSE06 was 0.35 eV off on average (16% of their size). That missed our marks, but beat predicting no change between like cases. The others' mean misses were: HISS 0.36 eV (17%), r²SCAN 0.39 eV (18%). At the Si and Ge of a channel, its barriers counted from H₂ in the gas were on average 0.33 eV too low (21%), and its energies to free an H atom 0.48 eV too high (18%). Some of the measured barriers count from H₂ dissolved in the oxide, which could move that first error by 0.1 eV (6%) either way. Those are all in Si, SiGe, SiC or SiO₂, and no other material's, passivant's or step's energy was checked."], "members": [{"member": "0%: a vacancy of O, with amorphous HfO₂", "note": "In r²SCAN another route's end, with the products placed otherwise, lies 0.20 eV under this one's, so the barrier from there is that much higher.", "HSE06": 2.98, "HISS": 3.18, "r²SCAN": 3.05}, {"member": "50%: a vacancy of O, with amorphous Hf₀.₅Zr₀.₅O₂", "HSE06": 2.91, "HISS": 3.08, "r²SCAN": 3.0}, {"member": "100%: a vacancy of O, with amorphous ZrO₂", "note": "In HSE06 and r²SCAN the program warned that an end may lie above its minimum, which would make the barrier from it too low. In HSE06 the path passes a well of at least 0.23 eV, so it is more than one step, and only one of its tops was climbed. In r²SCAN an atom over 5 Å away moves by over 0.4 Å between the ends, so the energies may include a change in the stack itself. In r²SCAN the path passes a well of at least 0.26 eV, so it is more than one step, and only one of its tops was climbed. In r²SCAN the path dips at least 0.07 eV under its start on that side of the top, so the barrier from that dip is higher. In r²SCAN another route's end, with the products placed otherwise, lies 0.39 eV under this one's, so the barrier from there is that much higher.", "HSE06": 2.65, "HISS": 2.84, "r²SCAN": 2.57}], "agreement": {"margin": 0.05, "all methods": {"on_each_member's_sign": {"agree": 3, "disagree": 0}, "on_each_pair's_order": {"agree": 2, "disagree": 0, "too_close_to_tell": 1}}, "HISS against HSE06": {"on_each_member's_sign": {"agree": 3, "disagree": 0}, "on_each_pair's_order": {"agree": 3, "disagree": 0}, "mean_difference": 0.187, "mean_absolute_difference_as_percent_of_the_mean_size": 6.6, "mean_absolute_difference_in_changes_between_members_as_percent_of_their_mean_size": 9.1}, "r²SCAN against HSE06": {"on_each_member's_sign": {"agree": 3, "disagree": 0}, "on_each_pair's_order": {"agree": 2, "disagree": 0, "too_close_to_tell": 1}, "mean_difference": 0.0267, "mean_absolute_difference_as_percent_of_the_mean_size": 2.8, "mean_absolute_difference_in_changes_between_members_as_percent_of_their_mean_size": 51.5}}}, {"quantity": "the reverse barrier, in eV", "methods_and_checks": ["Plane-wave PAW DFT, with waves that fade out about a cutoff of 510 eV and end at 561, the one k-point (¼, ¼, ¼) and 0.01 eV of Gaussian smearing. A learned potential proposed each route, and r²SCAN and HSE06 each relaxed its ends and its elastic band, unless a member's note says otherwise. The other hybrids are single points on HSE06's path, and the other functionals on r²SCAN's. Each member has its own lowest route, so the partner atoms can differ, as well as what the series changes. A route has a start and an end. Each is this route's own local minimum, with the reactants or the products side by side, and their lowest form can lie well under it. Against 10 measured activation energies of H₂'s reaction with dangling bonds and of the H's loss, with zero-point terms, HSE06 was 0.35 eV off on average (16% of their size). That missed our marks, but beat predicting no change between like cases. The others' mean misses were: HISS 0.36 eV (17%), r²SCAN 0.39 eV (18%). At the Si and Ge of a channel, its barriers counted from H₂ in the gas were on average 0.33 eV too low (21%), and its energies to free an H atom 0.48 eV too high (18%). Some of the measured barriers count from H₂ dissolved in the oxide, which could move that first error by 0.1 eV (6%) either way. Those are all in Si, SiGe, SiC or SiO₂, and no other material's, passivant's or step's energy was checked."], "members": [{"member": "0%: a vacancy of O, with amorphous HfO₂", "note": "In r²SCAN another route's end, with the products placed otherwise, lies 0.20 eV under this one's, so the barrier from there is that much higher.", "HSE06": 0.17, "HISS": 0.22, "r²SCAN": 0.15}, {"member": "50%: a vacancy of O, with amorphous Hf₀.₅Zr₀.₅O₂", "HSE06": 0.53, "HISS": 0.56, "r²SCAN": 0.55}, {"member": "100%: a vacancy of O, with amorphous ZrO₂", "note": "In HSE06 and r²SCAN the program warned that an end may lie above its minimum, which would make the barrier from it too low. In HSE06 the path passes a well of at least 0.23 eV, so it is more than one step, and only one of its tops was climbed. In r²SCAN an atom over 5 Å away moves by over 0.4 Å between the ends, so the energies may include a change in the stack itself. In r²SCAN the path passes a well of at least 0.26 eV, so it is more than one step, and only one of its tops was climbed. In r²SCAN the path dips at least 0.07 eV under its start on that side of the top, so the barrier from that dip is higher. In r²SCAN another route's end, with the products placed otherwise, lies 0.39 eV under this one's, so the barrier from there is that much higher.", "HSE06": 0.28, "HISS": 0.33, "r²SCAN": 0.12}], "agreement": {"margin": 0.05, "all methods": {"on_each_member's_sign": {"agree": 3, "disagree": 0}, "on_each_pair's_order": {"agree": 2, "disagree": 0, "too_close_to_tell": 1}}, "HISS against HSE06": {"on_each_member's_sign": {"agree": 3, "disagree": 0}, "on_each_pair's_order": {"agree": 3, "disagree": 0}, "mean_difference": 0.0433, "mean_absolute_difference_as_percent_of_the_mean_size": 13.3, "mean_absolute_difference_in_changes_between_members_as_percent_of_their_mean_size": 5.6}, "r²SCAN against HSE06": {"on_each_member's_sign": {"agree": 3, "disagree": 0}, "on_each_pair's_order": {"agree": 2, "disagree": 0, "too_close_to_tell": 1}, "mean_difference": -0.0533, "mean_absolute_difference_as_percent_of_the_mean_size": 20.4, "mean_absolute_difference_in_changes_between_members_as_percent_of_their_mean_size": 50.0}}}, {"quantity": "the reaction energy, in eV", "methods_and_checks": ["Plane-wave PAW DFT, with waves that fade out about a cutoff of 510 eV and end at 561, the one k-point (¼, ¼, ¼) and 0.01 eV of Gaussian smearing. A learned potential proposed each route, and r²SCAN and HSE06 each relaxed its ends and its elastic band, unless a member's note says otherwise. The other hybrids are single points on HSE06's path, and the other functionals on r²SCAN's. Each member has its own lowest route, so the partner atoms can differ, as well as what the series changes. A route has a start and an end. Each is this route's own local minimum, with the reactants or the products side by side, and their lowest form can lie well under it. Against 10 measured activation energies of H₂'s reaction with dangling bonds and of the H's loss, with zero-point terms, HSE06 was 0.35 eV off on average (16% of their size). That missed our marks, but beat predicting no change between like cases. The others' mean misses were: HISS 0.36 eV (17%), r²SCAN 0.39 eV (18%). At the Si and Ge of a channel, its barriers counted from H₂ in the gas were on average 0.33 eV too low (21%), and its energies to free an H atom 0.48 eV too high (18%). Some of the measured barriers count from H₂ dissolved in the oxide, which could move that first error by 0.1 eV (6%) either way. Those are all in Si, SiGe, SiC or SiO₂, and no other material's, passivant's or step's energy was checked."], "members": [{"member": "0%: a vacancy of O, with amorphous HfO₂", "note": "In r²SCAN another route's end, with the products placed otherwise, lies 0.20 eV under this one's, so the barrier from there is that much higher.", "HSE06": 2.8, "HISS": 2.96, "r²SCAN": 2.9}, {"member": "50%: a vacancy of O, with amorphous Hf₀.₅Zr₀.₅O₂", "HSE06": 2.38, "HISS": 2.52, "r²SCAN": 2.45}, {"member": "100%: a vacancy of O, with amorphous ZrO₂", "note": "In HSE06 and r²SCAN the program warned that an end may lie above its minimum, which would make the barrier from it too low. In HSE06 the path passes a well of at least 0.23 eV, so it is more than one step, and only one of its tops was climbed. In r²SCAN an atom over 5 Å away moves by over 0.4 Å between the ends, so the energies may include a change in the stack itself. In r²SCAN the path passes a well of at least 0.26 eV, so it is more than one step, and only one of its tops was climbed. In r²SCAN the path dips at least 0.07 eV under its start on that side of the top, so the barrier from that dip is higher. In r²SCAN another route's end, with the products placed otherwise, lies 0.39 eV under this one's, so the barrier from there is that much higher.", "HSE06": 2.37, "HISS": 2.51, "r²SCAN": 2.45}], "agreement": {"margin": 0.05, "all methods": {"on_each_member's_sign": {"agree": 3, "disagree": 0}, "on_each_pair's_order": {"agree": 2, "disagree": 0, "too_close_to_tell": 1}}, "HISS against HSE06": {"on_each_member's_sign": {"agree": 3, "disagree": 0}, "on_each_pair's_order": {"agree": 2, "disagree": 0, "too_close_to_tell": 1}, "mean_difference": 0.147, "mean_absolute_difference_as_percent_of_the_mean_size": 5.8, "mean_absolute_difference_in_changes_between_members_as_percent_of_their_mean_size": 4.7}, "r²SCAN against HSE06": {"on_each_member's_sign": {"agree": 3, "disagree": 0}, "on_each_pair's_order": {"agree": 2, "disagree": 0, "too_close_to_tell": 1}, "mean_difference": 0.0833, "mean_absolute_difference_as_percent_of_the_mean_size": 3.3, "mean_absolute_difference_in_changes_between_members_as_percent_of_their_mean_size": 7.0}}}]}